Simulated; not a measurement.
{"formula": "BaY2CuO5", "space_group": "Pnma", "property": "Bader charges", "method": {"name": "r²SCAN+U (U = 3 eV on Cu), with Bader's analysis of the density", "program": "our DFT code", "known_error": "In our tests on over 100 crystals, our DFT code's and VASP's mean charges of an element differed by 0.01 e in the median, and by about 0.3 e at most, in perchlorates, where our DFT code's match a calculation with all the electrons."}, "notes": ["Sites are numbered by element in the order of the structure's list, and are given only where an element's atoms differ by 0.05 e or more.", "A Bader charge is not an oxidation state: in a salt it's usually smaller, and in an alloy it also counts how the atoms share the space.", "Our own script averages the atoms' charges, and gives any maximum of the density on a bond between two like atoms of a non-metal or metalloid to those atoms.", "The remaining notes are on the crystal's structure and ground state.", "In our tests on ten oxides and oxychlorides of divalent Cu, the gap in r²SCAN with a U missed measured ones by 0.4 eV on average, and was from 1.0 too narrow to 0.4 too wide.", "r²SCAN+U can choose the wrong magnetic order, or give one to a crystal that really has none."], "values": {"mean_charges_e": {"Ba": 1.54, "Y": 2.19, "Cu": 1.07, "O": -1.4}, "charges_of_unlike_sites_e": {"O1": -1.44, "O2": -1.38, "O3": -1.39}, "mean_basin_volumes_Å3": {"Ba": 22.7, "Y": 12.0, "Cu": 9.8, "O": 13.3}}, "structure": {"cell": {"a": 12.169, "b": 5.665, "c": 7.154}, "sites": [["Ba", "4c", 0.0952, 0.25, 0.0694], ["Y", "4c", 0.212, 0.25, 0.6155], ["Y", "4c", 0.426, 0.25, 0.8962], ["Cu", "4c", 0.34, 0.25, 0.2856], ["O", "4c", 0.4, 0.25, 0.5815], ["O", "8d", 0.0677, 0.507, 0.6644], ["O", "8d", 0.2279, 0.0046, 0.3557]], "relaxed_in": "r²SCAN+U (U = 3 eV on Cu)", "starting_structure": "a measured one from the Crystallography Open Database"}, "ground_state": {"method": "r²SCAN+U", "program": "our DFT code", "energy_above_hull_meV_per_atom": 0, "magnetic_order": "antiferromagnetic"}, "run_times": {"this_property": ["Our DFT code, r²SCAN+U single point with Bader charges (72 atoms, 48 k-points, spin-polarised): 3.0 min on 16 vCPUs (AMD EPYC)."]}}